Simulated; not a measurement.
{"formula": "PuNiIr", "space_group": "Imma", "property": "magnetic ground state among collinear orders", "method": {"name": "r²SCAN", "program": "dft", "known_error": "On compounds of Ce, Yb and the actinides in our tests, it told rightly whether a magnet has a net moment or is an antiferromagnet in 29 of 41, and gave moments to 30 of 43 that have no magnetic order."}, "notes": ["The moments are spins alone, and a site's is that within a sphere whose radius is about 0.4 of its atom's shortest bond.", "The values with spin–orbit coupling rest on a further run, with no atom moved and the spins started along c. All the others leave it out. A small change in an actinide's spin doesn't show that the coupling matters little.", "The polarisation is averaged over about 0.1 eV.", "Moments that are too large can reverse the polarisation's sign, as they do in iron.", "A partly filled 5f shell has several states in r²SCAN, and a calculation can end in one that is up to 0.1 eV per atom above the lowest, with another gap and another ranking of the magnetic orders. In our tests, r²SCAN's volumes for metals with moments on plutonium ran from 6% too small to 10% too large.", "The moments on plutonium are the spins alone, without the orbital moment, which opposes the spin and is usually as large or larger. The real moments on plutonium, and their order, may be quite different, and in many such metals they vanish. With five 5f electrons plutonium's real moment is about 1 μB at most, and with six it is zero, so a larger spin here doesn't mean a larger real moment.", "In our tests r²SCAN made most magnetic metals' net moments too large, a few by over half. A weak moment can be several times too large, and even a large one may not be real.", "DFT can miss strong correlation in the 5f bands of plutonium, so the real states at the Fermi level may be quite different."], "caution": "Some of these results are doubtful; see the notes after them.", "structure": {"cell": {"a": 5.099, "b": 5.365, "c": 7.268}, "sites": [["Pu", "4e", 0, 0.25, 0.623], ["Ni", "4c", 0.25, 0.25, 0.25], ["Ir", "4a", 0, 0, 0]], "relaxed_in": "r²SCAN", "starting_structure": "a calculated one from the Alexandria database"}, "values": {"magnetic_order": "ferrimagnetic", "kind_of_order_is_decided_in_this_method": true, "net_moment_μB_per_formula_unit": 4.9, "magnetisation_T": 1.15, "site_moments_μB": {"Pu": 4.85, "Ni": -0.27, "Ir": -0.24}, "spin_polarisation_at_fermi_level_percent": 43, "with_spin_orbit": {"sizes_of_spin_moments_μB": {"Pu": 4.54, "Ni": 0.34, "Ir": 0.28}, "net_spin_moment_μB_per_formula_unit": 4.44}, "without_it_on_the_same_k_points": {"sizes_of_spin_moments_μB": {"Pu": 4.85, "Ni": 0.29, "Ir": 0.25}, "net_spin_moment_μB_per_formula_unit": 4.86}, "list_of_orders": [{"order": "parallel spins on Pu with Ni opposed", "energy_meV_per_magnetic_atom": 0}, {"order": "spins opposed in none of the Pu–Pu pairs at 3.15 Å, half at 3.22 Å and all at 5.99 Å", "energy_meV_per_magnetic_atom": 23}, {"order": "spins opposed in half of the Pu–Pu pairs at 3.15 Å, half at 3.22 Å and half at 5.99 Å", "energy_meV_per_magnetic_atom": 28}, {"order": "spins opposed in half of the Pu–Pu pairs at 3.15 Å, none at 3.22 Å and half at 5.99 Å", "energy_meV_per_magnetic_atom": 36}, {"order": "spins opposed in all of the Pu–Pu pairs at 3.15 Å, none at 3.22 Å and all at 5.99 Å", "energy_meV_per_magnetic_atom": 67}]}, "ground_state": {"method": "r²SCAN", "program": "dft", "energy_above_hull_meV_per_atom": 0}, "notes_on_the_results": {"notes": ["By their coarse meshes of k-points, the list's energies can be several meV off.", "This is the lowest state found from 11 collinear starts. The list's distances and energies, per Pu, are from rougher runs with fewer k-points, on the structure relaxed from parallel spins. With the two compared states relaxed and with the full k-points, the best other state whose large spins aren't parallel lies 19.1 meV per Pu higher. The list leaves out further states, from +45 up."]}}